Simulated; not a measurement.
{"formula": "C6H8Cl4N4Pd", "space_group": "P2_1/c", "property": "electric field gradients and quadrupole couplings", "method": {"name": "r²SCAN+rVV10", "program": "dft", "known_error": "In our tests on 74 crystals, 83 quadrupole couplings of various elements lay typically 10% from the measured ones, and within 25% four times in five, though small ones can be far off."}, "notes": ["The gradients are for atoms at rest. Vzz is the tensor's principal value of largest size. A coupling is the size of eQVzz/h, for the isotope's tabulated quadrupole moment Q (Stone, IAEA, INDC(NDS)-0833, 2021). A site's number counts its element's sites in the structure's order.", "Our tests had no ²H, and no ¹⁴N in a molecule. Where water or a CH₃, NH₃ or NH₄ group turns, a measured coupling is an average, and can be far smaller."], "caution": "The crystal's structure or ground state is in some doubt; see the notes after the results.", "structure": {"cell": {"a": 4.649, "b": 10.574, "c": 11.854, "beta": 110.95}, "sites": [["Pd", "2a", 0, 0, 0], ["C", "4e", 0.1522, 0.1075, 0.4227], ["C", "4e", 0.1969, 0.5925, 0.8729], ["C", "4e", 0.3507, 0.0036, 0.4525], ["N", "4e", 0.0741, 0.0468, 0.6985], ["N", "4e", 0.101, 0.573, 0.168], ["H", "4e", 0.1747, 0.2011, 0.4612], ["H", "4e", 0.2539, 0.0884, 0.7679], ["H", "4e", 0.2622, 0.6891, 0.8651], ["H", "4e", 0.2983, 0.6218, 0.2162], ["Cl", "4e", 0.2597, 0.1487, 0.1442], ["Cl", "4e", 0.3498, 0.6559, 0.5999]], "relaxed_in": "r²SCAN+rVV10", "starting_structure": "a measured one from the Crystallography Open Database"}, "values": {"sites": {"Pd": {"Vzz_1e21_V_per_m2": null}, "C1": {"Vzz_1e21_V_per_m2": -3.0, "asymmetry": 0.34}, "C2": {"Vzz_1e21_V_per_m2": -2.86, "asymmetry": 0.34}, "C3": {"Vzz_1e21_V_per_m2": 0.97, "asymmetry": 0.19}, "N1": {"Vzz_1e21_V_per_m2": 7.02, "asymmetry": 0.72, "isotope": "14N", "quadrupole_coupling_size_MHz": 3.47, "highest_NQR_line_MHz": 3.23}, "N2": {"Vzz_1e21_V_per_m2": 7.04, "asymmetry": 0.77, "isotope": "14N", "quadrupole_coupling_size_MHz": 3.48, "highest_NQR_line_MHz": 3.28}, "H1": {"Vzz_1e21_V_per_m2": 2.76, "asymmetry": 0.08, "isotope": "2H", "quadrupole_coupling_size_MHz": 0.191, "highest_NQR_line_MHz": 0.147}, "H2": {"Vzz_1e21_V_per_m2": 2.57, "asymmetry": 0.21, "isotope": "2H", "quadrupole_coupling_size_MHz": 0.178, "highest_NQR_line_MHz": 0.143}, "H3": {"Vzz_1e21_V_per_m2": 2.83, "asymmetry": 0.09, "isotope": "2H", "quadrupole_coupling_size_MHz": 0.196, "highest_NQR_line_MHz": 0.151}, "H4": {"Vzz_1e21_V_per_m2": 2.87, "asymmetry": 0.16, "isotope": "2H", "quadrupole_coupling_size_MHz": 0.198, "highest_NQR_line_MHz": 0.157}, "Cl1": {"Vzz_1e21_V_per_m2": 18.1, "asymmetry": 0.02, "Vzz_axis": "towards a neighbouring Pd", "isotope": "35Cl", "quadrupole_coupling_size_MHz": 35.8, "highest_NQR_line_MHz": 17.9}, "Cl2": {"Vzz_1e21_V_per_m2": 17.4, "asymmetry": 0.14, "Vzz_axis": "at 63° to the line to its nearest atom, an H", "isotope": "35Cl", "quadrupole_coupling_size_MHz": 34.5, "highest_NQR_line_MHz": 17.3}}}, "ground_state": {"method": "r²SCAN+rVV10", "program": "dft", "energy_above_hull_meV_per_atom": 209, "magnetic_order": "none"}, "notes_on_the_results": {"notes": ["In 10²¹ V/m², Vzz comes out as −21.2 (asymmetry 0.01) at Pd. That isn't given as a value, since it's what is left of large parts that cancel, on which our codes have disagreed.", "By Löwdin's projections, Cl1's p orbital along the axis of Vzz holds 1.64 electrons, and the two across it 1.95 each on average; Cl2's p orbital along the axis of Vzz holds 1.65 electrons, and the two across it 1.94 each on average. These counts move charge from anions to cations, so they compare only between sites with like neighbours, and to about 0.03 electron. In our tests such counts followed large changes of a gradient, but not always those of about 10%.", "The remaining notes are on the crystal's structure and ground state.", "In our tests on crystals of molecules, so narrow a gap in r²SCAN+rVV10 was typically 25 to 40% narrower than HSE06's."]}, "run_times": {"this_property": ["r²SCAN+rVV10 single point with electric field gradients (46 atoms, 72 k-points): 38 s on 16 vCPUs (Intel Xeon).", "r²SCAN+rVV10 single point (46 atoms, 72 k-points): 26 s on 16 vCPUs (Intel Xeon).", "Together these used 17 vCPU-minutes."]}}